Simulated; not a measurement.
{"formula": "C20H12O5W", "space_group": "P-1", "property": "relaxed structure and formation energy", "method": {"name": "r²SCAN+rVV10", "program": "dft", "known_error": "On molecular and organic crystals with hydrogen in our tests, none with a Hubbard U, it put 14 formation energies 0.1 eV per atom below their measured enthalpies, and made volumes 5% too small, on average. Its competing phases and elements may have used any of our builds. Put on one zero, their energies agreed within 0.13 meV per atom in nine of ten, but about one magnetic run in fifty ended in another state."}, "notes": ["The values with spin–orbit coupling rest on a further run, with no atom moved. All the others leave it out.", "The hull is built from a list of measured and predicted phases of these elements, in the same method. Most of those were relaxed by a learned potential and then loosely by DFT, which in a few left the potential's cell as it was.", "In our tests the cohesive energies of 22 transition metals missed by 0.4 eV per atom on average, and a compound carries its elements' errors in proportion.", "The formation energy leaves out zero-point energy, which matters with so much hydrogen.", "The cohesive energy is relative to free atoms, and not to free molecules.", "An organic compound can lie far above the hull and still keep, since its bonds change only over high barriers.", "The groups are judged by their atoms' distances, and leave out bonds to metals.", "A label such as H1 counts that element's sites, in the structure's order.", "The formation energy is relative to bcc W, H₂ molecules, graphite and O₂ molecules.", "Our list of phases has no other structure of this formula, so none was compared."], "caution": "Some of these results are doubtful; see the notes after them.", "values": {"formation_energy_eV_per_atom": -0.117, "energy_above_hull_meV_per_atom": 365, "cohesive_energy_eV_per_atom": 5.51, "band_gap_eV": 1.61, "gap_is_direct": false, "least_direct_gap_eV": 1.63, "density_g_per_cm3": 2.05, "volume_Å3_per_atom": 11.0, "magnetic_order": "none", "formation_energy_with_spin_orbit_eV_per_atom": -0.115, "band_gap_with_spin_orbit_eV": 1.6, "least_direct_gap_with_spin_orbit_eV": 1.62, "covalent_groups_of_non_metals_per_formula_unit": {"C16H12O": 1, "CO": 4}, "dimensions_of_bonding": 0, "is_polar": false, "nearest_neighbours_Å": {"H–C": 1.08, "C–O": 1.15, "C–C": 1.25, "W–C": 1.98}, "neighbours": {"W": "7 C at 1.98 to 2.38 Å [2 more C at 3.17 to 3.20 Å]", "H1, H2, H3, H4, H5, H6, H7, H8, H9, H10, H11 and H12": "1 C at 1.08 to 1.09 Å", "C1": "3 H at 1.09 Å and 1 O at 1.43 Å", "C2, C3, C4 and C6": "1 O at 1.15 to 1.16 Å and 1 W at 1.98 to 2.04 Å (O–C–W 175 to 178°)", "C5": "1 O at 1.31 Å, 1 C at 1.46 Å (O–C–C 109°) and 1 W at 2.21 Å", "C7, C9, C10, C11, C15, C16, C18, C19 and C20": "1 H at 1.08 Å and 2 C at 1.38 to 1.41 Å (C–C–C 119 to 121°)", "C8, C14 and C17": "3 C at 1.40 to 1.46 Å", "C12 and C13": "2 C (1 at 1.25 and 1 at 1.41 to 1.43 Å) (150 to 169° apart) and 1 W at 2.35 to 2.38 Å", "O1, O2, O4 and O5": "1 C at 1.15 to 1.16 Å", "O3": "2 C at 1.31 and 1.43 Å (121° apart)"}, "lowest_mixture_of_other_formulas": [{"formula": "C", "share_of_atoms": 0.477}, {"formula": "CH4", "space_group": "I-43m", "share_of_atoms": 0.248, "formation_energy_eV_per_atom": -0.258, "structure_is_from": "the Materials Project"}, {"formula": "H2O", "space_group": "R-3", "share_of_atoms": 0.176, "formation_energy_eV_per_atom": -1.067, "structure_is_from": "the Materials Project"}, {"formula": "W17O47", "space_group": "P2/m", "share_of_atoms": 0.099, "formation_energy_eV_per_atom": -2.324, "structure_is_from": "the Materials Project"}], "energy_above_that_mixture_meV_per_atom": 365}, "structure": {"cell": {"a": 8.777, "b": 9.229, "c": 10.805, "alpha": 93.07, "beta": 94.59, "gamma": 106.01}, "sites": [["W", "2i", 0.1334, 0.2802, 0.2491], ["H", "2i", 0.041, 0.1858, 0.6582], ["H", "2i", 0.0844, 0.807, 0.4781], ["H", "2i", 0.0821, 0.1176, 0.5094], ["H", "2i", 0.1458, 0.5608, -0.0014], ["H", "2i", 0.2515, 0.6088, 0.6408], ["H", "2i", 0.2516, 0.7916, 0.1421], ["H", "2i", 0.3006, 0.1215, 0.0128], ["H", "2i", 0.3177, 0.4849, 0.8529], ["H", "2i", 0.3827, 0.0699, 0.5223], ["H", "2i", 0.4106, 0.2489, 0.7068], ["H", "2i", 0.4487, 0.8598, 0.6503], ["H", "2i", 0.4711, 0.05, 0.8643], ["C", "2i", 0.037, 0.2005, 0.5591], ["C", "2i", 0.0482, 0.4629, 0.228], ["C", "2i", 0.0673, 0.2177, 0.0658], ["C", "2i", 0.0791, 0.8528, 0.7245], ["C", "2i", 0.1929, 0.3873, 0.441], ["C", "2i", 0.2082, 0.0939, 0.2778], ["C", "2i", 0.267, 0.6303, 0.9962], ["C", "2i", 0.3041, 0.5393, 0.4593], ["C", "2i", 0.324, 0.6403, 0.5647], ["C", "2i", 0.3264, 0.7601, 0.0769], ["C", "2i", 0.3626, 0.5874, 0.9142], ["C", "2i", 0.3789, 0.468, 0.2625], ["C", "2i", 0.3874, 0.3762, 0.1757], ["C", "2i", 0.4015, 0.5797, 0.3616], ["C", "2i", 0.421, 0.1921, 0.0095], ["C", "2i", 0.4352, 0.7804, 0.5699], ["C", "2i", 0.4792, 0.3238, 0.0894], ["C", "2i", 0.4697, 0.1798, 0.5278], ["C", "2i", 0.485, 0.279, 0.6317], ["C", "2i", 0.4821, 0.8484, 0.0736], ["O", "2i", 0.0006, 0.5666, 0.2205], ["O", "2i", 0.0246, 0.1831, 0.962], ["O", "2i", 0.1382, 0.349, 0.5479], ["O", "2i", 0.2015, 0.9387, 0.7151], ["O", "2i", 0.2416, 0.9836, 0.2945]], "relaxed_in": "r²SCAN+rVV10", "before_relaxation": {"source": "a measured one from the Crystallography Open Database", "space_group": "P-1", "cell": {"a": 9.097, "b": 9.616, "c": 10.958, "alpha": 95.31, "beta": 93.44, "gamma": 108.19}, "sites": [["W", "2i", 0.1327, 0.2831, 0.2486], ["H", "2i", 0.0157, 0.2013, 0.6392], ["H", "2i", 0.0553, 0.8128, 0.4973], ["H", "2i", 0.0873, 0.1328, 0.5316], ["H", "2i", 0.1787, 0.5781, 0.0016], ["H", "2i", 0.2665, 0.6066, 0.6325], ["H", "2i", 0.2808, 0.7973, 0.1295], ["H", "2i", 0.3055, 0.1337, 0.0127], ["H", "2i", 0.3335, 0.4947, 0.866], ["H", "2i", 0.4005, 0.0896, 0.5184], ["H", "2i", 0.4264, 0.2555, 0.6933], ["H", "2i", 0.4494, 0.842, 0.6454], ["H", "2i", 0.4635, 0.0582, 0.8784], ["C", "2i", 0.0391, 0.2058, 0.555], ["C", "2i", 0.054, 0.4557, 0.2303], ["C", "2i", 0.0662, 0.2214, 0.0653], ["C", "2i", 0.077, 0.8451, 0.7257], ["C", "2i", 0.1943, 0.3869, 0.4383], ["C", "2i", 0.1963, 0.1057, 0.2708], ["C", "2i", 0.285, 0.6369, 0.9981], ["C", "2i", 0.3063, 0.5362, 0.4606], ["C", "2i", 0.3276, 0.6347, 0.5648], ["C", "2i", 0.3443, 0.7647, 0.0737], ["C", "2i", 0.3742, 0.5881, 0.9162], ["C", "2i", 0.3779, 0.4687, 0.263], ["C", "2i", 0.385, 0.3808, 0.1772], ["C", "2i", 0.4, 0.5785, 0.3653], ["C", "2i", 0.4122, 0.1927, 0.0113], ["C", "2i", 0.4353, 0.7727, 0.5731], ["C", "2i", 0.4718, 0.3223, 0.0885], ["C", "2i", 0.4749, 0.1867, 0.5242], ["C", "2i", 0.4907, 0.283, 0.6273], ["C", "2i", 0.4946, 0.8497, 0.0696], ["O", "2i", 0.0091, 0.5545, 0.2228], ["O", "2i", 0.0227, 0.1871, 0.9637], ["O", "2i", 0.1439, 0.35, 0.5444], ["O", "2i", 0.2002, 0.9274, 0.7186], ["O", "2i", 0.2236, 0.9966, 0.283]]}}, "measured": ["Measured at an unlisted temperature: a = 9.097 Å, b = 9.616 Å, c = 10.958 Å, α = 95.31°, β = 93.44° and γ = 108.19° (Angewandte Chemie, International Edition in English, 1992; COD 1100347). The relaxed volume is 7.4% smaller. In the measured cell, the relaxed fractional coordinates put every atom but H within 0.27 Å of its measured place, and every H within 0.38 Å. A measured place of H is often rough, above all where it was found with X-rays, which hardly see H and put it too near the atom that it is bonded to."], "notes_on_the_results": {"notes": ["DFT reaches this structure both by itself and after a learned potential has taken the relaxation's first steps. No distortion of lower symmetry was looked for, except any that an order of spins or orbitals brings, so the crystal may be unstable against one.", "Its volume ends 7% smaller than in the measured structure from which it began. The calculation leaves out thermal and zero-point expansion.", "The strongest bonds, judged by their lengths, form separate WH₁₂C₂₀O₅ groups, and the shortest contact between those is H–H at 2.24 Å. Between atoms other than H it is O–O at 3.03 Å.", "No moments survive from a start with parallel spins.", "The band gap is indirect, from the zone-boundary point k = (0, 0.5, 0) to the zone-boundary point k = (0.5, 0, −0.5). The least direct gap lies at the zone-boundary point k = (0.5, 0, −0.5). Here k is in the reciprocal axes of the conventional cell.", "In our tests on crystals of molecules, so narrow a gap in r²SCAN+rVV10 was typically 25 to 40% narrower than HSE06's."]}, "run_times": {"relaxation_and_ground_state": ["The learned potential PET-MAD, first guess at the structure, which DFT may not use (76 atoms): 55 s on 4 vCPUs (AMD EPYC).", "r²SCAN+rVV10 single point, 3 runs (76 atoms): from 6 s (8 k-points) to 21 s (12 k-points, spin-polarised) on 16 vCPUs, summing to 40 s.", "r²SCAN+rVV10 relaxation, 5 runs (76 atoms): from 11 s (18 k-points, 2 steps) to 82 s (12 k-points, 18 steps) on 16 vCPUs, summing to 3.4 min.", "r²SCAN+rVV10 single point with band energies, 2 runs (76 atoms, 18 k-points): 34 s (bands at 54 k-points) and 97 s (bands at 96 k-points) on 16 vCPUs (Intel Xeon).", "r²SCAN+rVV10+SOC single point with band energies (76 atoms, 8 k-points, bands at 15 k-points): 69 s on 16 vCPUs (Intel Xeon).", "Together these used 2.0 vCPU-hours."]}}